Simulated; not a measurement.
{"formula": "La2Pd4ZnGa3", "space_group": "P-4m2", "property": "electric field gradients and quadrupole couplings", "method": {"name": "r²SCAN", "program": "our DFT code", "known_error": "In our tests on 74 crystals, 83 quadrupole couplings of various elements lay typically 10% from the measured ones, and within 25% four times in five, though small ones can be far off."}, "notes": ["The gradients are for atoms at rest. Vzz is the tensor's principal value of largest size. A coupling is the size of eQVzz/h, for the isotope's tabulated quadrupole moment Q (Stone, IAEA, INDC(NDS)-0833, 2021). A site's number counts its element's sites in the structure's order."], "caution": "Some of these results are doubtful; see the notes after them.", "values": {"sites": {"La": {"Vzz_1e21_V_per_m2": -2.83, "asymmetry": 0.4, "isotope": "139La", "quadrupole_coupling_size_MHz": 14.1, "highest_NQR_line_MHz": 2.97}, "Pd1": {"Vzz_1e21_V_per_m2": 6.58, "asymmetry": 0.0, "isotope": "105Pd", "quadrupole_coupling_size_MHz": 105, "highest_NQR_line_MHz": 31.5}, "Pd2": {"Vzz_1e21_V_per_m2": 6.0, "asymmetry": 0.0, "isotope": "105Pd", "quadrupole_coupling_size_MHz": 95.8, "highest_NQR_line_MHz": 28.7}, "Pd3": {"Vzz_1e21_V_per_m2": 5.08, "asymmetry": 0.06, "isotope": "105Pd", "quadrupole_coupling_size_MHz": 81.0, "highest_NQR_line_MHz": 24.3}, "Zn": {"Vzz_1e21_V_per_m2": 3.22, "asymmetry": 0.0, "isotope": "67Zn", "quadrupole_coupling_size_MHz": 9.5, "highest_NQR_line_MHz": 2.85}, "Ga1": {"Vzz_1e21_V_per_m2": -1.31, "asymmetry": 0.0, "Vzz_axis": "along c", "isotope": "69Ga", "quadrupole_coupling_size_MHz": 5.43, "highest_NQR_line_MHz": 2.72}, "Ga2": {"Vzz_1e21_V_per_m2": -1.9, "asymmetry": 0.11, "Vzz_axis": "along c (towards a neighbouring Pd)", "isotope": "69Ga", "quadrupole_coupling_size_MHz": 7.87, "highest_NQR_line_MHz": 3.95}}}, "structure": {"cell": {"a": 4.417, "c": 10.021}, "sites": [["La", "2g", 0, 0.5, 0.2491], ["Pd", "1a", 0, 0, 0], ["Pd", "1b", 0.5, 0.5, 0], ["Pd", "2g", 0, 0.5, 0.6275], ["Zn", "1c", 0.5, 0.5, 0.5], ["Ga", "1d", 0, 0, 0.5], ["Ga", "2g", 0, 0.5, 0.877]], "relaxed_in": "r²SCAN", "starting_structure": "a calculated one from the Alexandria database"}, "ground_state": {"method": "r²SCAN", "program": "our DFT code", "energy_above_hull_meV_per_atom": 0, "magnetic_order": "none"}, "notes_on_the_results": {"notes": ["By Löwdin's projections, Ga1's p orbital along the axis of Vzz holds 0.80 electrons, and the two across it 0.86 each on average; Ga2's p orbital along the axis of Vzz holds 0.80 electrons, and the two across it 0.76 each on average. These counts move charge from anions to cations, so they compare only between sites with like neighbours, and to about 0.03 electron. In our tests an imbalance of under 0.2 electron followed the gradient poorly.", "The gradient at Pd1, Pd2 and Pd3 is what is left of large parts that cancel. In our repeats of gradients over 0.3 × 10²¹ V/m² that passed our other checks, our DFT code's and VASP's sizes differed by over a quarter at 3 of 36 sites of Pd and 12 of 55 of Pt.", "At La, Pd1, Pd2, Pd3 and Zn, a coarser mesh of k-points may change the gradient by up to a quarter, or by 0.04 × 10²¹ V/m² where it is small."]}, "run_times": {"this_property": ["Our DFT code, r²SCAN single point with electric field gradients (10 atoms, 2,028 k-points): 34 s on 16 vCPUs (AMD EPYC).", "Our DFT code, r²SCAN single point with electric field gradients (10 atoms, 968 k-points): 45 s on 4 vCPUs (AMD EPYC).", "Our DFT code, r²SCAN single point (10 atoms, 432 k-points): 31 s on 4 vCPUs (AMD EPYC).", "Together these used 14 vCPU-minutes."]}}